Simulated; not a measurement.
{"formula": "La2NiPt3Al4", "space_group": "P-4m2", "property": "relaxed structure and formation energy", "method": {"name": "r²SCAN", "program": "dft", "known_error": "On alloys and other crystals with few anions or none in our tests, it missed measured formation enthalpies by 0.05 eV per atom and volumes by 1.5% on average. Its competing phases and elements may have used any of our builds. Put on one zero, their energies agreed within 0.13 meV per atom in nine of ten, but about one magnetic run in fifty ended in another state."}, "notes": ["A learned potential took the relaxation's first steps, and DFT finished it. No distortion of lower symmetry was looked for, except any that an order of spins or orbitals brings, so the crystal may be unstable against one.", "The values with spin–orbit coupling rest on a further run, with no atom moved. All the others leave it out.", "The hull is built from a list of measured and predicted phases of these elements, in the same method. Most of those were relaxed by a learned potential and then loosely by DFT, which in a few left the potential's cell as it was.", "In our tests the cohesive energies of 22 transition metals missed by 0.4 eV per atom on average, and a compound carries its elements' errors in proportion.", "The states at the Fermi level are averaged over about 0.1 eV.", "A label such as Pt1 counts that element's sites, in the structure's order.", "The formation energy is relative to double hcp La, ferromagnetic fcc Ni, fcc Pt and fcc Al.", "Our list of phases has no other structure of this formula, so none was compared."], "caution": "Some of these results are doubtful; see the notes after them.", "structure": {"cell": {"a": 4.345, "c": 10.127}, "sites": [["La", "2g", 0, 0.5, 0.2444], ["Ni", "1a", 0, 0, 0], ["Pt", "1b", 0.5, 0.5, 0], ["Pt", "2g", 0, 0.5, 0.6334], ["Al", "1c", 0.5, 0.5, 0.5], ["Al", "1d", 0, 0, 0.5], ["Al", "2g", 0, 0.5, 0.8824]], "relaxed_in": "r²SCAN", "before_relaxation": {"source": "a calculated one from the Alexandria database", "space_group": "P-4m2", "cell": {"a": 4.327, "c": 10.348}, "sites": [["La", "2g", 0, 0.5, 0.2467], ["Ni", "1a", 0, 0, 0], ["Pt", "1b", 0.5, 0.5, 0], ["Pt", "2g", 0, 0.5, 0.634], ["Al", "1c", 0.5, 0.5, 0.5], ["Al", "1d", 0, 0, 0.5], ["Al", "2g", 0, 0.5, 0.8809]]}}, "values": {"formation_energy_eV_per_atom": -1.044, "energy_above_hull_meV_per_atom": 45, "cohesive_energy_eV_per_atom": 5.44, "band_gap_eV": 0.0, "states_at_fermi_level_per_eV_per_atom": 0.74, "unenhanced_sommerfeld_coefficient_mJ_per_K2_per_mol_of_atoms": 1.74, "density_g_per_cm3": 8.94, "volume_Å3_per_atom": 19.12, "magnetic_order": "none", "formation_energy_with_spin_orbit_eV_per_atom": -1.041, "band_gap_with_spin_orbit_eV": 0.0, "states_at_fermi_level_with_spin_orbit_per_eV_per_atom": 0.69, "dimensions_of_bonding": 3, "is_polar": false, "nearest_neighbours_Å": {"Ni–Al": 2.48, "Pt–Al": 2.48, "La–Ni": 3.29}, "neighbours": {"La": "2 Ni at 3.29 Å, 6 Pt (2 at 3.29 and 4 at 3.31 Å) and 8 Al (4 at 3.33 and 4 at 3.38 Å)", "Ni": "4 Al at 2.48 Å, 4 Pt at 3.07 Å and 4 La at 3.29 Å", "Pt1": "4 Al at 2.48 Å, 4 Ni at 3.07 Å and 4 La at 3.29 Å", "Pt2": "5 Al (1 at 2.52 and 4 at 2.56 Å) and 4 La at 3.31 Å", "Al1 and Al2": "4 Pt at 2.56 Å, 4 Al at 3.07 Å and 4 La at 3.38 Å [distorted cuboctahedron]", "Al3": "2 Ni at 2.48 Å, 3 Pt (2 at 2.48 and 1 at 2.52 Å) and 4 La at 3.33 Å"}, "lowest_mixture_of_other_formulas": [{"formula": "La3Pt4Al4", "space_group": "Immm", "share_of_atoms": 0.55, "formation_energy_eV_per_atom": -1.185, "structure_is_from": "Alexandria"}, {"formula": "LaPt2Al2", "space_group": "I4/mmm", "share_of_atoms": 0.25, "formation_energy_eV_per_atom": -1.206, "structure_is_from": "Alexandria"}, {"formula": "NiAl", "space_group": "Pm-3m", "share_of_atoms": 0.2, "formation_energy_eV_per_atom": -0.676, "structure_is_from": "the Materials Project"}], "energy_above_that_mixture_meV_per_atom": 45}, "notes_on_the_results": {"notes": ["In a separate calculation of its elastic constants at 0 K, a strain lowered the structure's energy, so it came out mechanically unstable. These values are for it undistorted.", "No lower state came from starting with parallel or opposed spins."]}, "run_times": {"relaxation_and_ground_state": ["The learned potential PET-OMat, first guess at the structure, which DFT may not use (10 atoms): 7 s on 4 vCPUs (Intel Xeon).", "r²SCAN single point, 16 runs (10 atoms): from 11 s (192 k-points, light settings) to 25 s (192 k-points, spin-polarised, light settings) on 4 vCPUs (AMD EPYC), summing to 5.2 min.", "r²SCAN single point, 3 runs (20 atoms, spin-polarised, light settings): from 17 s (100 k-points) to 29 s (128 k-points) on 16 vCPUs (AMD EPYC), summing to 75 s.", "r²SCAN relaxation (10 atoms, 196 k-points, 5 steps): 27 s on 4 vCPUs (AMD EPYC).", "r²SCAN single point with band energies (10 atoms, 256 k-points, bands at 126 k-points): 16 s on 16 vCPUs (AMD EPYC).", "r²SCAN single point with density of states (10 atoms, 147 k-points, 1,176-point k-mesh for the density of states): 11 s on 16 vCPUs (AMD EPYC).", "r²SCAN+SOC single point with density of states (10 atoms, 147 k-points, 1,176-point k-mesh for the density of states): 31 s on 16 vCPUs (AMD EPYC).", "Together these used 59 vCPU-minutes."]}}